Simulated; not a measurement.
{"formula": "NiRhCuSb", "space_group": "F-43m", "property": "Mössbauer parameters", "of": {"nucleus": "121Sb"}, "method": {"name": "r²SCAN", "program": "dft", "known_error": "In our tests its isomer shifts missed 16 measured ones by 0.5 mm/s on average, and its quadrupole couplings missed 83 measured ones of various elements, three of them Sb's, by 10% in the median."}, "notes": ["The parameters are for atoms at rest. Velocities are for the γ ray of 37.13 keV.", "The isomer shift is against InSb, from the density at the nucleus by a straight line that is fitted to the measured shifts of 16 sites. In our tests that line put InSb itself at +0.47 mm/s, and not at zero. How well it ranks similar crystals hasn't been tested.", "The values leave out spin–orbit coupling."], "values": {"sites": {"Sb": {"isomer_shift_mm_per_s": 3.44, "quadrupole_coupling_mm_per_s": 0}}}, "structure": {"cell": {"a": 6.066}, "sites": [["Ni", "4a", 0, 0, 0], ["Rh", "4b", 0.5, 0.5, 0.5], ["Cu", "4c", 0.25, 0.25, 0.25], ["Sb", "4d", 0.75, 0.75, 0.75]], "relaxed_in": "r²SCAN", "starting_structure": "a calculated one from the Alexandria database"}, "ground_state": {"method": "r²SCAN", "program": "dft", "energy_above_hull_meV_per_atom": 126, "magnetic_order": "none"}, "notes_on_the_results": {"notes": ["By Löwdin's projections, Sb's valence shell holds 1.51 s and 3.57 p electrons. These counts move charge from anions to cations, so they compare only between sites with like neighbours, and to about 0.03 electron. In a few test crystals an s electron was worth about −19 mm/s of shift, and a p electron +1."]}, "run_times": {"this_property": ["r²SCAN single point with electric field gradients, 2 runs (4 atoms): 47 s (19×19×19 k-mesh) and 1.7 min (26×26×26 k-mesh) on 4 vCPUs (Intel Xeon).", "r²SCAN single point (4 atoms, 16×16×16 k-mesh): 13 s on 4 vCPUs (AMD EPYC).", "Together these used 11 vCPU-minutes."]}}